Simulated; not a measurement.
{"formula": "MoPd12Ga3", "space_group": "P4/mmm", "property": "magnetocrystalline anisotropy and orbital moments", "method": {"name": "r²SCAN with spin–orbit coupling, in the projected form, by second variation, summed by tetrahedra", "program": "dft", "known_error": "On 20 ferromagnetic metals in our tests, given their measured structures and orders, it had the measured easy direction for 16 and the anisotropy constant within a factor of two for 10, but another order can reverse its sign. r²SCAN has no unique form for spins that can tilt. On 60 random magnets with small cells, in the DFT code but with smearing, older PAW data and coarser k-meshes, the spin–orbit part in its multicollinear form, which we trust less, differed from the projected form's by a median of 21%, and had the other sign for 6. In the projected form, second variation came within 10% of self-consistent runs for 56 of the 58 of those that had both."}, "notes": ["The anisotropy is for 0 K, and includes the dipolar energy. We haven't tested the orbital moments against measurements.", "An element's sites are numbered as they come in the structure."], "caution": "Some of these results are doubtful; see the notes after them.", "values": {"anisotropy_constant_MJ_per_m3": 0.013, "anisotropy_energy_meV_per_magnetic_atom": 0.019, "easy_axis": "c", "direction_is_clear_of_the_k_point_error": true, "orbital_moments_μB": {"spins along c": {"Mo": -0.001, "Pd1": 0.007}, "spins along a": {"Mo": -0.003, "Pd1": 0.007}}}, "structure": {"cell": {"a": 3.885, "c": 15.605}, "sites": [["Mo", "1a", 0, 0, 0], ["Pd", "1c", 0.5, 0.5, 0], ["Pd", "1d", 0.5, 0.5, 0.5], ["Pd", "2h", 0.5, 0.5, 0.2481], ["Pd", "4i", 0, 0.5, 0.1223], ["Pd", "4i", 0, 0.5, 0.3751], ["Ga", "1b", 0, 0, 0.5], ["Ga", "2g", 0, 0, 0.2586]], "relaxed_in": "r²SCAN", "starting_structure": "a calculated one from the Alexandria database"}, "ground_state": {"method": "r²SCAN", "program": "dft", "energy_above_hull_meV_per_atom": 38, "magnetic_order": "ferromagnetic", "kind_of_order_is_decided_in_this_method": false}, "notes_on_the_results": {"notes": ["Spin–orbit coupling is added to the collinear state by second variation. In r²SCAN the spin moments within atomic spheres are Mo 0.48 μB.", "The easy axis is c. Spins at right angles to it, along a, cost 0.0194 meV per magnetic atom more, so K = 0.0132 MJ/m³, to within about 0.0066 from the k-points and how they are summed.", "In meV per magnetic atom, the energy along a less that along c is made of +0.0058 from spin–orbit coupling in second variation with smearing, +0.0150 from removing the smearing and −0.0013 from the dipolar fields between the atoms (without a sample's shape). Half the change in each element's spin–orbit energy is Mo −0.1169, Pd +0.1204, Ga +0.0003. That splits what two elements cause together equally between them, and would add up to the first part if second order were exact. The shares leave out what removing the smearing adds, so they are at best a rough guide to which element causes the anisotropy.", "Orbital moments are means over a site's atoms, projected on orthogonalised (Löwdin) atomic orbitals, in second variation, and positive where parallel to the atom's spin.", "The elements' parts nearly cancel, so second variation may be far off a self-consistent result.", "The dipolar part is summed over the spin density of the run without spin–orbit coupling. It leaves out each atom's field on itself, taking an atom to be all the points that lie nearest to it.", "In its projected form, r²SCAN sees the spin density only along the direction that is being tested, so a tilt of the spins away from that direction has no exchange field.", "By the DFT code's own check, second variation's spin–orbit part may be off even in sign, through terms of higher order in the coupling or too coarse a k-mesh.", "The finest k-mesh has 1,600 points. The directions' energies are summed on it by tetrahedra, which have no smearing but converge more slowly with the k-mesh. The density, the spin and orbital moments and the elements' shares have a Gaussian smearing of 0.1 eV. The PAW data and the cutoff, of 495 eV, are the defaults of the DFT code.", "The remaining notes are on the crystal's structure and ground state.", "The magnetic order is undecided, since the lowest states are too close to rank with confidence. DFT often gives a metal weak moments that the real one lacks, so this one's may not be real."]}, "run_times": {"this_property": ["r²SCAN single point (16 atoms, 200 k-points, spin-polarised): 91 s on 8 vCPUs (Intel Xeon).", "NumPy and SciPy, dipolar sum over the spin density: 18 s on 8 vCPUs (Intel Xeon).", "r²SCAN single point with force-theorem magnetic anisotropy, continued from the converged state (16 atoms, 200 k-points, 1,600-point k-mesh for the non-self-consistent bands, spin-polarised): 11 min on 8 vCPUs (Intel Xeon).", "Together these used 1.8 vCPU-hours."]}}